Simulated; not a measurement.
{"formula": "SiO2", "space_group": "P6_322", "property": "piezoelectric response", "method": {"name": "r²SCAN, from the Berry phases and stresses of strained cells, the Born charges and the vibrations at Γ, at 0 K", "program": "dft", "known_error": "In our tests of r²SCAN on three crystals like wurtzite, d₃₃ was 2 to 20% from the measured one, and a soft crystal's coefficients, or those whose electrons' and atoms' parts largely cancel, can be much further off."}, "notes": ["The remaining notes are on the crystal's structure and ground state.", "The gap in r²SCAN is typically 20 to 30% too narrow, by our tests."], "caution": "Some of these results are doubtful; see the notes after them.", "values": {"largest_longitudinal_e_C_per_m2": null, "largest_longitudinal_d_pC_per_N": null, "largest_shear_d_pC_per_N": null, "size_of_hydrostatic_d_pC_per_N": null, "largest_longitudinal_g_mV_m_per_N": null, "largest_thickness_coupling_k2_percent": null, "largest_shear_thickness_coupling_k2_percent": null, "largest_clamped_film_e31f_C_per_m2": null, "largest_harvesting_figure_GPa": null, "e_C_per_m2": null, "d_pC_per_N": null}, "structure": {"cell": {"a": 5.035, "c": 8.565}, "sites": [["Si", "4f", "1/3", "2/3", 0.063], ["O", "2c", "1/3", "2/3", 0.25], ["O", "6g", 0.4129, 0, 0]], "relaxed_in": "r²SCAN", "starting_structure": "a calculated one from the Materials Project"}, "ground_state": {"method": "r²SCAN", "program": "dft", "energy_above_hull_meV_per_atom": 13, "magnetic_order": "none"}, "notes_on_the_results": {"notes": ["No reliable coefficients were found. The lowest vibration at Γ has a frequency of 23i cm⁻¹, which is within its error of zero, so the calculation can't tell whether the crystal would distort. That vibration's kinetic energy is 68% O and 32% Si.", "The remaining notes are on the crystal's structure and ground state.", "The crystal lies 13 meV per atom above another structure of this formula, a measured one (COD 9005017) in space group P3_221."]}, "run_times": {"this_property": ["r²SCAN DFPT Γ-point phonons, permittivity and Born charges with their ground state (12 atoms, 75 k-points, 75-point k-mesh for the density and further k-points of its own for the field's response): 22 s on 16 vCPUs (AMD EPYC)."]}}